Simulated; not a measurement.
{"formula": "CuAlP2Se6", "space_group": "R3", "property": "doping limits", "method": {"name": "r²SCAN+rVV10 supercells of the charged native defects, at one k-point, corrected for their size, and set against HSE06's band edges", "program": "VASP 6.6.1, with our DFT code for the band edges and the permittivity, and pydefect 0.10.1 for the correction", "known_error": "Where two crystals' limits differed by 0.75 eV or more, the one with the lower value had reached the higher measured carrier density in 26 of 26 p-type pairs, mostly against three oxides, and 36 of 47 n-type ones, and in wide gaps the limits can be too hopeful by 0.7 eV or more."}, "notes": ["A limit is the Fermi level at which the first of these native defects costs nothing, and says nothing of whether a dopant dissolves or is shallow.", "The remaining notes are on the crystal's structure and ground state.", "r²SCAN+rVV10 puts Cu's and Ag's filled d levels too high, so such a compound's gap is typically 0.6 to 1.1 eV too narrow, and can close."], "caution": "The crystal's structure or ground state is in some doubt; see the notes after the results.", "values": {"host_band_gap_eV": 2.26, "p_type_limit_above_valence_band_eV": null, "n_type_limit_below_conduction_band_eV": 1.25, "growth_for_these_limits": "the best for each doping"}, "structure": {"cell": {"a": 6.299, "c": 20.07}, "sites": [["Cu", "3a", 0, 0, 0], ["Al", "3a", 0, 0, 0.4033], ["P", "3a", 0, 0, 0.6747], ["P", "3a", 0, 0, 0.7848], ["Se", "9b", 0.0105, 0.3477, 0.1454], ["Se", "9b", 0.0252, 0.6497, 0.9774]], "relaxed_in": "r²SCAN+rVV10", "starting_structure": "a calculated one from the Materials Project"}, "ground_state": {"method": "r²SCAN+rVV10", "program": "our DFT code", "energy_above_hull_meV_per_atom": 0, "magnetic_order": "none"}, "notes_on_the_results": {"notes": ["The limits are from vacancies of Cu, Al, P and Se; the vacancy of a whole P₂Se₆ group; interstitial Cu, Al, P and Se; the antisites Cu on Al, Cu on P, Cu on Se, Al on Cu, Al on P, Al on Se, P on Cu, P on Al, P on Se, Se on Cu, Se on Al and Se on P. Net charges are in brackets, with any spin. The elements' usual charges are no guide here, so each is taken with its electrons paired at growing charges of both signs, up to one that is too great for it, and beyond 4 only as far as its ions' full charges lead. Unpaired electrons are tried where one of those states has a level for them. A listed state needn't be the defect's stable one anywhere in the gap, and at a high charge may include carriers that the host traps beside it. A defect that rebuilds its bonds in a way that wasn't calculated may cost less, which would make a limit too hopeful. No group was calculated as an interstitial. The supercell has 50 atoms, and its images lie 9.9 Å apart. There, at one mean-value k-point, away from Γ, VASP relaxed 315 defect structures with PBEsol, and then, with r²SCAN+rVV10, each defect's best at each charge that it held. A relaxation stops, often at its first step in the second functional, once it is predicted to gain under 4 meV more in the first or 8 meV in the second, and that gain is counted. One that runs out of steps may have up to 50 meV left. The size correction (after Kumagai and Oba) uses a static permittivity of 5.6 to 12.8 by axis.", "Aligned by the mean electrostatic potential, HSE06's valence-band top lies 0.41 eV below r²SCAN+rVV10's, and its conduction-band bottom 0.21 eV above r²SCAN+rVV10's, whose gap is 1.65 eV with the supercell's settings. The chemical potentials are bounded by the crystal's competing phases, calculated in our DFT code with r²SCAN+rVV10 at 0 K. Any lower form of its own formula is ignored.", "p-type limit: not settled, since the whole cell rearranged around Cu on Al (2+), which might pin first. The structures that did settle put it at 0.50 eV or more, counted from the valence-band top into the gap. With the Fermi level at that value, interstitial Cu (+) costs nothing. This is with chemical potentials, counted from the elements at 0 K, of −0.64 eV for Cu, −2.64 eV for Al, −0.16 eV for P and −0.01 eV for Se, in equilibrium with solid AlPSe₄ (structure by analogy), solid P₂Se₇ (structure by analogy) and solid P₂Se₃ (structure by analogy). The limit depends on how stable solid AlPSe₄, solid P₂Se₇ and solid P₂Se₃ really are, for which only a predicted structure was used.", "In that growth, with the Fermi level at the valence-band top, the formation energies, in the order in which the donors would pin it, are −0.50 eV for interstitial Cu (+), −0.99 eV for Al on Cu (2+), −0.48 eV for P on Cu (2+), −0.10 eV for P on Al (2+), 0.00 eV for P on Al (+, spin 1/2), 0.06 eV for Se on Cu (3+), 0.16 eV for Se on Cu (2+, spin 1/2), 0.08 eV for Se on Al (+), 0.67 eV for interstitial P (3+), 0.70 eV for interstitial Al (3+), 1.31 eV for interstitial Se (4+), 0.68 eV for the P vacancy (2+, spin 1/2), 0.86 eV for interstitial Se (2+), 0.56 eV for the P vacancy (+), 1.71 eV for Cu on P (3+, spin 1/2), 1.28 eV for interstitial P (2+, spin 1/2), 1.34 eV for Cu on P (2+, spin 1), 0.70 eV for P on Cu (+, spin 1/2), 1.70 eV for interstitial Al (2+, spin 1/2), 0.89 eV for Se on P (+), 0.93 eV for P on Se (+), 1.03 eV for Se on Cu (+), 1.17 eV for Cu on Se (+), 2.59 eV for Al on Se (2+, spin 1/2), 2.65 eV for Al on P (2+), 1.42 eV for Cu on P (+, spin 1/2), 1.45 eV for interstitial Se (+, spin 1/2), 1.46 eV for interstitial P (+), 3.58 eV for the P₂Se₆ vacancy (2+), 2.07 eV for Al on P (+, spin 1/2), 2.50 eV for interstitial Al (+) and 3.26 eV for Al on Se (+). Where a defect costs more at a greater charge, by these energies it never takes that charge with the Fermi level in the gap. For a lower form of the P vacancy (+), the P vacancy (3+), the P₂Se₆ vacancy (4+), a lower form of interstitial P (+), a lower form of interstitial Se (2+), a lower form of Cu on P (2+, spin 1), Cu on P (4+), a lower form of Al on P (2+), Al on P (3+), Al on Se (3+) and a lower form of Se on P (+) there is only a rough estimate from PBEsol, by which each would pin the Fermi level later. Interstitial Cu (+) has 3 Se at 2.32 Å and 1 Cu at 2.66 Å.", "n-type limit: 1.25 eV, counted from the conduction-band bottom into the gap. With the Fermi level there, the Cu vacancy (−) costs nothing. This is in the growth that favours n-type doping most, with chemical potentials, counted from the elements at 0 K, of −0.33 eV for Cu, −2.39 eV for Al, −0.12 eV for P and −0.11 eV for Se, in equilibrium with solid Cu₃PSe₄ from the Materials Project, solid CuAlSe₂ from the Materials Project and solid CuP₂Se from OQMD. The limit depends on how stable solid CuP₂Se really is, for which only a predicted structure was used.", "In that growth, with the Fermi level at the conduction-band bottom, the formation energies, in the order in which the acceptors would pin it, are −1.25 eV for the Cu vacancy (−), −1.29 eV for Cu on Al (2−), −0.59 eV for Cu on Al (−, spin 1/2), −1.30 eV for the Cu vacancy (3−), −1.27 eV for the Al vacancy (3−), −0.84 eV for the Al vacancy (2−, spin 1/2), −0.58 eV for Al on P (2−), −0.20 eV for P on Se (−), −0.13 eV for the Se vacancy (2−), −0.07 eV for Al on P (3−, spin 1/2), −0.03 eV for Cu on P (3−, spin 1/2), 0.15 eV for Cu on P (4−), 0.20 eV for Al on P (4−), 0.19 eV for the P vacancy (3−), 0.19 eV for Cu on P (2−, spin 1), 0.19 eV for the P vacancy (2−, spin 1/2), 0.31 eV for P on Al (2−), 0.43 eV for Se on Cu (2−, spin 1/2), 0.96 eV for the P vacancy (4−, spin 1/2), 1.25 eV for Se on P (4−, spin 1/2), 1.11 eV for Se on P (3−), 1.97 eV for Se on P (5−, spin 1), 2.07 eV for the P vacancy (5−), 0.45 eV for Se on Cu (−), 0.46 eV for the Se vacancy (−, spin 1/2), 2.77 eV for Se on P (6−, spin 1/2), 1.56 eV for Cu on Se (3−), 1.21 eV for Se on P (2−, spin 1/2), 0.62 eV for Se on Al (−), 2.11 eV for interstitial Se (3−, spin 1/2), 0.72 eV for Al on P (−, spin 1/2), 0.78 eV for the P vacancy (−, spin 1), 2.44 eV for Al on Se (3−), 1.70 eV for interstitial Se (2−), 0.85 eV for Cu on P (−, spin 3/2), 0.95 eV for interstitial P (−), 1.03 eV for Cu on Se (−), 1.15 eV for Se on P (−), 1.76 eV for interstitial Se (−, spin 1/2) and 3.05 eV for Al on Se (−). Where a defect costs more at a greater charge, by these energies it never takes that charge with the Fermi level in the gap. For the Al vacancy (−), the Se vacancy (4−), the P₂Se₆ vacancy (2−), the P₂Se₆ vacancy (4−), interstitial Cu (−), interstitial Cu (3−), interstitial Al (−), interstitial Al (3−), interstitial P (3−), a lower form of interstitial Se (2−), interstitial Se (4−), Cu on Al (4−), a lower form of Cu on Se (3−), Cu on Se (2−), Al on Cu (2−), Al on Cu (4−), a lower form of Al on P (4−), a lower form of Al on Se (3−), Al on Se (2−), P on Cu (2−), P on Cu (4−), P on Al (4−), P on Al (3−), P on Se (3−), Se on Cu (3−), Se on Al (3−), Se on Al (5−), a lower form of Se on P (3−), a lower form of Se on P (5−, spin 1) and Se on P (7−) there is only a rough estimate from PBEsol, by which each would pin the Fermi level later. Around the Cu vacancy (−), its 3 nearest Se (at first 2.33 Å away) move about 0.1 Å inwards.", "The Cu vacancy (+), the Al vacancy (+), the Se vacancy (2+), the P₂Se₆ vacancy (3+), the P₂Se₆ vacancy (+), interstitial Cu (3+), interstitial P (5+), interstitial Se (3+), Cu on Al (4+), Cu on Se (3+), Al on Cu (4+), Al on P (4+), Al on Se (5+), P on Cu (4+), P on Al (4+), P on Se (3+), Se on Al (3+) and Se on P (3+) are left out, since each doesn't hold that charge here, and takes electrons from the valence band or from distant atoms. The Cu vacancy (2−) and P on Al (−) are left out, since each doesn't hold that charge here, and gives electrons to the conduction band or to distant atoms. Whether a defect holds a charge was tested only in PBEsol or r²SCAN, so a state that is left out might be held with the Fermi level between r²SCAN's band edge and HSE06's. A hole or an electron in a wide orbital that is made of a band's own states is taken to move with that band's edge from r²SCAN to HSE06. The formation energies above include that change, which is 0.41 eV for the P vacancy (2+, spin 1/2), 0.41 eV for Cu on P (2+, spin 1), 0.81 eV for Cu on P (3+, spin 1/2), 0.81 eV for Al on P (2+) and 0.41 eV for Al on P (−, spin 1/2).", "The remaining notes are on the crystal's structure and ground state.", "The crystal's relaxation moved far from the starting structure."]}, "run_times": {"this_property": ["Our DFT code, r²SCAN single point, 2 runs (10 atoms): 11 s (50 k-points) and 23 s (196 k-points) on 4 vCPUs (AMD EPYC).", "Our DFT code, r²SCAN single point with band energies, 4 runs (10 atoms): from 14 s (50 k-points, bands at 25 k-points) to 20 s (50 k-points, bands at 64 k-points) on 4 vCPUs (AMD EPYC), summing to 66 s.", "Our DFT code, HSE06 single point with band energies (10 atoms, 50 k-points, bands at 3 k-points): 74 s on 16 vCPUs (Intel Xeon).", "Our DFT code, r²SCAN DFPT Γ-point phonons, permittivity and Born charges with their ground state (10 atoms, 81 k-points, further k-points of its own for the field's response): 62 s on 16 vCPUs (AMD EPYC).", "pydefect, finite-size charge corrections, 400 runs: 1 to 10 s each on 4 vCPUs, summing to 16 min.", "Its runs, timed or not, include those on the perfect crystal, and any on an element, but not those behind its hull of competing phases."]}}